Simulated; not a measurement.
{"formula": "Sn3Se2S2", "space_group": "C2/m", "property": "lattice thermal conductivity", "of": {"temperature_K": 300}, "method": {"name": "the phonons' Boltzmann equation with three-phonon, four-phonon and isotope scattering, and wave-like tunnelling between branches, on forces from r²SCAN+rVV10", "program": "The DFT code, phono3py 4.13 and FourPhonon 1.3, with our own scripts for the force constants", "known_error": "In our test of r²SCAN+rVV10 near 300 K on 14 crystals of layers or chains, and none of molecules, it was typically a factor of 1.4 from the measured value, and mostly too high."}, "notes": ["The crystal is taken as perfectly ordered, and any mixing of its elements on one kind of site, as in a solid solution, would usually lower the conductivity, and greatly if their masses differ widely.", "The conductivity is a mean over directions, for the perfect lattice as it is at 0 K, whether or not that survives to this temperature.", "The force constants were fitted to the forces in 206 randomly displaced supercells, with Born charges found by perturbation theory with r²SCAN.", "Across weak bonds the value is the least sure: in three layered crystals, other random supercells moved it by 11 to 24%, and the ratio of the best direction to the worst by up to 37%.", "The strongest bonds set the cubic forces' share, which says little of a loosely held atom.", "The carriers' medians are weighted by the heat that each mode carries, and that of the free path needn't be the product of the other two. These medians follow whichever modes still carry the heat, so more scattering can raise them.", "The carriers' speed along a direction is only its part that way, and the figures that name no direction are of the mean.", "Branches are counted from the lowest at each wavevector.", "The phonons' mesh has 1,530 wavevectors, and a listed mode's share of the heat is that of all its equivalent wavevectors together. The modes nearest Γ also stand for the longer waves that the mesh misses, so their shares, and those of the lowest frequencies, depend on the mesh.", "Tunnelling between branches is in the conductivity, and is left out of the shares of the heat and of the medians.", "An element's sites are numbered in the order in which the structure lists them.", "Wavevectors q are in the reciprocal axes of the conventional cell.", "The values leave out spin–orbit coupling."], "caution": "The crystal's structure or ground state is in some doubt; see the notes after the results.", "values": {"conductivity_W_per_m_K": 1.4, "conductivity_by_axis_W_per_m_K": {"a": 1.2, "b": 2.4, "c": 0.71}, "isotopically_pure_conductivity_W_per_m_K": 1.5, "conductivity_in_100_nm_grains_W_per_m_K": 1.1, "conductivity_by_axis_within_one_100_nm_grain_W_per_m_K": {"a": 0.97, "b": 1.9, "c": 0.52}, "frequency_below_which_heat_is_carried_in_100_nm_grains_cm-1": {"50%": 43, "90%": 131}, "percent_of_heat_by_the_lowest_three_branches_in_100_nm_grains": 60, "lattice_thermal_diffusivity_mm2_per_s": 0.94, "isochoric_heat_capacity_MJ_per_m3_K": 1.54, "heat_carriers": {"median_free_path_nm": 15, "median_speed_km_per_s": 1.8, "median_lifetime_ps": 8.3, "percent_of_heat_capacity_that_carries_half_the_heat": 1.2}, "heat_carriers_along_the_best_direction": {"median_speed_km_per_s": 1.7, "median_lifetime_ps": 6.3, "percent_of_heat_capacity_that_carries_half_the_heat": 1.2}, "heat_carriers_along_the_worst_direction": {"median_speed_km_per_s": 1.2, "median_lifetime_ps": 16, "percent_of_heat_capacity_that_carries_half_the_heat": 0.2}, "frequency_below_which_heat_is_carried_cm-1": {"50%": 34, "90%": 117}, "percent_of_heat_by_frequency_cm-1": {"0 to 20": 22, "20 to 40": 34, "40 to 60": 17, "60 to 80": 7, "80 to 100": 6, "100 to 120": 5, "120 to 140": 2, "140 to 160": 1, "160 to 180": 1, "over 180": 4}, "percent_of_heat_by_branch": {"1": 20, "2": 22, "3": 26, "4": 4, "5": 3, "6": 2, "7 to 21": 22}, "modes_that_carry_the_most_heat": [{"branch": 3, "at": "q = (0, 1/17, 0)", "equivalent_wavevectors": 2, "frequency_cm-1": 22, "speed_km_per_s": 4.2, "lifetime_ps": 59, "percent_of_heat": 4.2}, {"branch": 3, "at": "q = (0, 1/17, 1/9)", "equivalent_wavevectors": 4, "frequency_cm-1": 24, "speed_km_per_s": 3.6, "lifetime_ps": 27, "percent_of_heat": 2.5}, {"branch": 3, "at": "q = (1/5, 1/17, 0)", "equivalent_wavevectors": 4, "frequency_cm-1": 28, "speed_km_per_s": 4.0, "lifetime_ps": 16, "percent_of_heat": 1.8}, {"branch": 3, "at": "q = (1/5, 1/17, −1/9)", "equivalent_wavevectors": 4, "frequency_cm-1": 29, "speed_km_per_s": 3.9, "lifetime_ps": 16, "percent_of_heat": 1.7}, {"branch": 3, "at": "q = (0, 0, 1/9)", "equivalent_wavevectors": 2, "frequency_cm-1": 17, "speed_km_per_s": 2.8, "lifetime_ps": 39, "percent_of_heat": 1.4}, {"branch": 2, "at": "q = (0, 1/17, 0)", "equivalent_wavevectors": 2, "frequency_cm-1": 13, "speed_km_per_s": 2.5, "lifetime_ps": 54, "percent_of_heat": 1.4}, {"branch": 2, "at": "q = (1/5, 0, 0)", "equivalent_wavevectors": 2, "frequency_cm-1": 10, "speed_km_per_s": 2.2, "lifetime_ps": 83, "percent_of_heat": 1.4}, {"branch": 2, "at": "q = (1/5, 0, −1/9)", "equivalent_wavevectors": 2, "frequency_cm-1": 13, "speed_km_per_s": 2.1, "lifetime_ps": 64, "percent_of_heat": 1.3}], "heat_capacity_weighted_anharmonic_linewidth_percent_of_frequency": 3.8, "cubic_forces_at_classical_thermal_displacements_percent_of_harmonic": 20, "four_phonon_percent_of_heat_carrying_phonons_scattering": 14, "tunnelling_percent_of_conductivity": 9}, "structure": {"cell": {"a": 15.03, "b": 3.884, "c": 6.374, "beta": 105.11}, "sites": [["Sn", "2a", 0, 0, 0], ["Sn", "4i", 0.2492, 0, 0.2623], ["Se", "4i", 0.4203, 0, 0.72], ["S", "4i", 0.1522, 0, 0.8501]], "relaxed_in": "r²SCAN+rVV10", "starting_structure": "a calculated one from the Alexandria database"}, "ground_state": {"method": "r²SCAN+rVV10", "program": "dft", "energy_above_hull_meV_per_atom": 70, "magnetic_order": "none"}, "notes_on_the_results": {"notes": ["The conductivity would be 17% higher without four-phonon scattering, and unchanged in the relaxation-time approximation.", "Our own correction for the longest sound waves, which phono3py's mesh samples poorly, gives 11% of the conductivity.", "The grains' walls are taken to scatter every phonon. The conductivity in grains includes 0.13 W/(m K) of tunnelling, which was calculated again with the walls' scattering added to the modes' widths. The values by axis within one grain include tunnelling.", "Tunnelling isn't calculated again for the mean values without four-phonon scattering and with one isotope of each element, but is held at 0.13 W/(m K).", "By the fitted force constants, the lowest optical mode at Γ is 38 cm⁻¹, moving the atoms mostly along b, with 74% of its kinetic energy on Sn (47% on Sn2 and 27% on Sn1) and 24% on Se; and the lowest mode of the waves that double the cell, at q = (0, 0, 1/2), is 24 cm⁻¹, moving the atoms mostly along a, with 65% of its kinetic energy on Sn (41% on Sn2 and 24% on Sn1), 25% on Se and 10% on S. Under 40 cm⁻¹ the fit can be off by tens of cm⁻¹, and can hide a weak instability. A mode can be low because its atoms are heavy, so these shares needn't show which atom is held most loosely.", "A separate calculation of its harmonic spectrum, by frozen waves, found no imaginary mode at its own wavevectors.", "The remaining notes are on the crystal's structure and ground state.", "The crystal's relaxation moved far from the starting structure.", "Another structure of this formula, one from Alexandria in space group C2/m too but with its atoms arranged differently, lies 26 meV per atom below the crystal.", "In r²SCAN+rVV10, a gap as narrow as this crystal's is often half the real one, or less."]}, "run_times": {"this_property": ["Drawing of randomly displaced supercells: 1 s on 4 vCPUs (Intel Xeon).", "r²SCAN+rVV10 single point, 210 runs: from 11 s (21 atoms, 36 k-points) to 1.8 min (35 atoms, 32 k-points) on 16 vCPUs, summing to 1.7 h.", "r²SCAN DFPT permittivity and Born charges with their ground state (7 atoms, 225 k-points, 1,350-point k-mesh for the density and further k-points of its own for the field's response): 2.1 min on 16 vCPUs (Intel Xeon).", "phono3py and FourPhonon, phonon Boltzmann transport with three-phonon scattering and randomly sampled four-phonon processes, after a fit of force constants to given forces (7 atoms, 1,530 three-phonon q-points): 6.0 min on 16 vCPUs (Intel Xeon).", "Together these used 30 vCPU-hours."]}}